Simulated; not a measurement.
{"formula": "Ra3USe7", "space_group": "Imm2", "property": "refractive index and optical absorption", "method": {"name": "r²SCAN+rVV10 by independent particles, moved to HSE06's gap, without excitons, local fields, phonons or spin–orbit coupling", "program": "dft", "known_error": "We have no test on magnets, and in our tests on 54 other crystals with direct gaps over 1.2 eV, it missed the refractive index measured below the gap by 3% on average."}, "notes": ["Spin–orbit coupling, which is left out, splits a partly filled f shell, and may change the gap and this spectrum markedly.", "The onsets share the error of HSE06's gap. We have no test on such magnets, and in our tests on four magnetic dioxides of actinides HSE06 missed the measured gap by 0.3 eV on average.", "The remaining notes are on the crystal's structure and ground state.", "Nearly all the compounds of Ra from which the hull is built are copies of like elements' compounds, so a missing competing phase is likelier than usual.", "A partly filled 5f shell has several states in r²SCAN, and a calculation can end in one that is up to 0.1 eV per atom above the lowest, with another gap and another ranking of the magnetic orders.", "The ground state's moments on uranium are the spins alone, without the orbital moments that spin–orbit coupling brings. The real moments on uranium, and their order, may be quite different, or they may vanish.", "r²SCAN puts the filled 5f levels of uranium too high and the empty ones too low, so the real gap may be much wider than r²SCAN's.", "r²SCAN+rVV10 can choose the wrong magnetic order, or give one to a crystal that really has none."], "caution": "Some of these results are doubtful; see the notes after them.", "values": {"refractive_index_at_long_wavelengths": 2.41, "electronic_permittivity": 5.81, "refractive_index_at_589_nm": 2.73, "refractive_index_at_589_nm_by_polarisation": {"along a": 2.95, "along b": 2.69, "along c": 2.53}, "birefringence_at_long_wavelengths": 0.12, "birefringence_at_589_nm": 0.416, "abbe_number": null, "onset_of_direct_absorption_at_1_per_μm_eV": 1.97, "onset_above_band_gap_eV": 0.18, "onset_of_direct_absorption_at_10_per_μm_eV": 3.06, "direct_absorption_at_589_nm_per_μm": 3.0, "efficiency_of_an_ideal_solar_cell_0.5_μm_thick_by_direct_absorption_percent": 18.5}, "structure": {"cell": {"a": 5.875, "b": 12.625, "c": 9.644}, "sites": [["Ra", "2a", 0, 0, 0], ["Ra", "4d", 0, 0.2577, 0.2942], ["U", "2b", 0, 0.5, 0.9139], ["Se", "2a", 0, 0, 0.3599], ["Se", "4c", 0.2969, 0, 0.6928], ["Se", "4d", 0, 0.2728, 0.9491], ["Se", "4d", 0, 0.4056, 0.6232]], "relaxed_in": "r²SCAN+rVV10", "starting_structure": "a guess, made by putting other elements into another crystal's structure, with its cell estimated from like compounds, by learned potentials and a fit to DFT's volumes"}, "ground_state": {"method": "r²SCAN+rVV10", "program": "dft", "energy_above_hull_meV_per_atom": 18, "magnetic_order": "antiferromagnetic"}, "notes_on_the_results": {"notes": ["Every transition is moved up by 1.19 eV, which makes the least direct gap 1.95 eV, as in HSE06. The band gap in HSE06 is 1.80 eV, and without phonons nothing is absorbed between the two.", "The transition across r²SCAN+rVV10's least direct gap is forbidden or nearly so: its Kane energy 2|p|²/m is under 0.01 eV. No transition at that point up to 3.0 eV higher has a mean Kane energy of 1 eV.", "Some polarisation reaches 1 per μm at 1.95 eV, and at 2.70 eV all of them do, a spread of 0.74 eV. By axis, it is first reached at 1.95 eV along a, 2.08 eV along b and 2.29 eV along c. In between, the strongest absorption falls back to 0.73 per μm, at 2.60 eV.", "Up to 9 eV, the mean ε₂, smoothed by 0.1 eV, has peaks of 0.81 at 2.2 eV and 10 at 7.3 eV.", "Light of 589 nm lies above the direct gap, so the index there is the real part of a complex one, which we haven't tested and which can change fast with the wavelength. The mean index rises by 0.0471 from 656 to 486 nm, for an Abbe number of 36.9, which doesn't count, since the crystal absorbs at or near those wavelengths.", "Sunlight (AM1.5G) offers 19.8 mA/cm² above the band gap of 1.80 eV, of which a film 500 nm thick on a mirror, with no reflection at its front, absorbs 13.5 by direct transitions. With only the radiative loss of a perfect absorber with that gap, a film's efficiency would be 18.5%. That is as uncertain as the absorption near the edge.", "The shift exceeds the gap that it corrects, so the strength of the absorption near the edge is uncertain. Where that absorption is strong, the index is uncertain too, even at long wavelengths. In a magnet one shift for all transitions is crude, and those within an ion's own shell, which colour many such crystals, are missing. Local fields, which are strong in a molecule or a molecular ion, would lower the index most along its bonds, and can halve the birefringence. With uranium, spin–orbit coupling could lower the edge by anything from almost nothing to about 1.2 eV, and no value from this spectrum is corrected for that. If p, d or f levels of uranium form a band edge, spin–orbit coupling mixes them, which can brighten a weak or forbidden transition, though not one that parity forbids, and can shrink the spread between polarisations. r²SCAN+rVV10 misplaces the f levels of uranium, so the transitions from or to them are unreliable.", "The order of its spins splits polarisations that the given structure makes alike, so the spread of the onsets is unsure, and the birefringence may owe something to that order.", "The remaining notes are on the crystal's structure and ground state.", "The ground state's band edges weren't searched for again with spin–orbit coupling, so its gap with that may be too wide."]}, "run_times": {"this_property": ["HSE06 single point with band energies, 2 runs (22 atoms, 9 k-points, bands at 2 k-points, spin-polarised): 29 to 56 min each on 32 vCPUs (Intel Xeon).", "PBEsol+U single point, with its SCF unconverged (22 atoms, 5 k-points, spin-polarised): 7.9 min on 4 vCPUs (Intel Xeon).", "PBEsol+U single point, 2 runs (22 atoms, 5 k-points, spin-polarised): 2.4 to 4.3 min each on 4 vCPUs (Intel Xeon).", "PBEsol+U search for the lowest filling of the orbitals (22 atoms, 5 k-points, spin-polarised, light settings): 6.5 min on 16 vCPUs (Intel Xeon).", "r²SCAN+rVV10 single point with independent-particle optics, 2 runs (22 atoms, 80 k-points, spin-polarised): 12 min (1 k-point for the optics, 90 empty bands) and 4.5 h (177 empty bands, k·p interpolation between the k-points) on 16 vCPUs (Intel Xeon).", "Together these used 123 vCPU-hours."]}}